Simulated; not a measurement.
{"formula": "Dy2Zn(SO4)2(TeO3)2", "space_group": "P-1", "property": "electronic permittivity and Born charges", "method": {"name": "HSE06 perturbation theory, with the ions held, on the structure from r²SCAN", "program": "our DFT code", "known_error": "In our tests of HSE06 on 19 crystals without moments, the electronic permittivity was typically 2% from the measured one, and at worst 35% too low, but no tested crystal had 4f in the core."}, "notes": ["The indices and the reflectance, at normal incidence, hold well below the gap and above the vibrations, and the polarisability is by Clausius and Mossotti's relation. A single permittivity is a mean over directions, and the single index and the reflectance follow from the mean electronic permittivity. The principal indices are listed lowest first, and the birefringence is their spread.", "Tensors have x along a and y in the plane of a and b, and a Born tensor is that of the atom at its site's listed position, with a row for each direction of the field. An element's sites are numbered in the structure's order.", "The structure's stability wasn't tested in HSE06.", "The values leave out spin–orbit coupling.", "The remaining notes are on the crystal's structure and ground state.", "Dy is calculated as trivalent, with its 4f electrons held in the core, so their moment and levels are left out. Its PAW file is pslibrary's, regenerated with an added f projector that was set by agreement with VASP.", "The gap in r²SCAN is usually too narrow, but the 4f levels that are left out, above all Pr's and Tb's, can really lie inside a wide gap, and make the real one narrower still.", "The ground state's values with spin–orbit coupling are our DFT code's without it, plus the changes that VASP finds in r²SCAN, since our DFT code can't add it with our PAW files that hold 4f electrons in the core."], "structure": {"cell": {"a": 5.246, "b": 7.798, "c": 8.077, "alpha": 64.27, "beta": 73.23, "gamma": 85.52}, "sites": [["Dy", "2i", 0.0782, 0.2515, 0.5175], ["Zn", "1a", 0, 0, 0], ["Te", "2i", 0.4843, 0.7264, 0.1616], ["S", "2i", 0.2394, 0.7534, 0.7491], ["O", "2i", 0.1079, 0.5911, 0.7524], ["O", "2i", 0.1323, 0.7705, 0.9302], ["O", "2i", 0.1784, 0.924, 0.587], ["O", "2i", 0.2491, 0.5601, 0.395], ["O", "2i", 0.2489, 0.9231, 0.1676], ["O", "2i", 0.2789, 0.1937, 0.7473], ["O", "2i", 0.4708, 0.2675, 0.2861]], "relaxed_in": "r²SCAN", "starting_structure": "a calculated one from the Materials Project"}, "values": {"electronic_permittivity": 3.16, "refractive_index": 1.78, "principal_refractive_indices": [1.725, 1.79, 1.82], "birefringence": 0.095, "reflectance_below_the_gap": 0.079, "electronic_polarisability_Å3_per_formula_unit": 28.5, "electronic_permittivity_tensor": [[3.31, 0.02, 0], [0.02, 3.07, -0.11], [0, -0.11, 3.11]], "born_charges_e": [{"site": "Dy", "mean": 4.09, "tensor": [[4.4, -0.09, 0.1], [0.18, 3.84, 0.29], [-0.04, -0.07, 4.04]]}, {"site": "Zn", "mean": 2.45, "tensor": [[2.72, 0.06, -0.22], [-0.29, 2.29, -0.41], [-0.05, 0.21, 2.34]]}, {"site": "Te", "mean": 3.4, "tensor": [[3.97, 0.15, -0.04], [0.16, 3.06, -0.67], [0.13, -0.68, 3.19]]}, {"site": "S", "mean": 3.82, "tensor": [[3.7, -0.02, 0.33], [-0.31, 3.89, 0.51], [-0.03, 0.57, 3.86]]}, {"site": "O1", "mean": -1.59, "tensor": [[-1.62, -0.33, -0.41], [-0.41, -1.93, -0.07], [-0.34, -0.09, -1.23]]}, {"site": "O2", "mean": -1.73, "tensor": [[-1.27, 0.05, -0.14], [0.14, -1.75, -0.93], [-0.04, -0.93, -2.18]]}, {"site": "O3", "mean": -1.72, "tensor": [[-1.41, 0.15, -0.62], [0.24, -2.05, 0.42], [-0.57, 0.38, -1.7]]}, {"site": "O4", "mean": -1.94, "tensor": [[-1.65, 0.07, 0.86], [-0.38, -1.96, 0.84], [0.88, 0.45, -2.19]]}, {"site": "O5", "mean": -1.86, "tensor": [[-2.08, 0.6, 0.34], [0.45, -1.71, 0.21], [-0.09, 0.62, -1.78]]}, {"site": "O6", "mean": -1.99, "tensor": [[-2.89, -1.04, -0.89], [-0.5, -1.27, -0.1], [-0.44, -0.1, -1.82]]}, {"site": "O7", "mean": -1.71, "tensor": [[-2.51, 0.44, 0.57], [0.57, -1.27, -0.29], [0.57, -0.24, -1.34]]}]}, "ground_state": {"method": "r²SCAN", "program": "our DFT code", "energy_above_hull_meV_per_atom": 0, "magnetic_order_without_4f_moments": "none"}, "run_times": {"this_property": ["Our DFT code, HSE06 single point (21 atoms, 12 k-points): 75 s on 16 vCPUs (AMD EPYC).", "Our DFT code, HSE06 DFPT permittivity and Born charges with their ground state (21 atoms, 12 k-points): 6.0 min on 16 vCPUs (AMD EPYC).", "Together these used 1.9 vCPU-hours."]}}